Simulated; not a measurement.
{"formula": "Pb2Cl3F", "space_group": "C2/m", "property": "relaxed structure and formation energy", "method": {"name": "r²SCAN+rVV10", "program": "dft"}, "notes": ["A learned potential took the relaxation's first steps, and DFT finished it. No distortion of lower symmetry was looked for, except any that an order of spins or orbitals brings, so the crystal may be unstable against one.", "The values with spin–orbit coupling rest on a further run, with no atom moved. All the others leave it out. In our tests on four compounds of Pb, formation energies lay 0.12 eV per atom below measured enthalpies on average without the coupling, and 0.03 below with it.", "The hull is built from a list of measured and predicted phases of these elements, in the same method. Most of those were relaxed by a learned potential and then loosely by DFT, which in a few left the potential's cell as it was.", "Without spin–orbit coupling, which lowers free atoms of Tl, Pb, Bi and Po, the cohesive energy is too high.", "A label such as Pb1 counts that element's sites, in the structure's order.", "The formation energy is relative to fcc Pb, Cl₂ molecules and F₂ molecules.", "Our list of phases has no other structure of this formula, so none was compared.", "Without spin–orbit coupling, the gap in r²SCAN+rVV10 of a halide of Tl or Pb is typically about 10% too narrow.", "With spin–orbit coupling a gap in r²SCAN+rVV10 is usually too narrow, so it needn't be nearer the real one than the gap without."], "structure": {"cell": {"a": 15.805, "b": 4.272, "c": 10.472, "beta": 114.34}, "sites": [["Pb", "4i", 0.1051, 0, 0.4332], ["Pb", "4i", 0.3634, 0, 0.1785], ["Cl", "4i", 0.1559, 0, 1.0093], ["Cl", "4i", 0.2775, 0, 0.3833], ["Cl", "4i", 0.4447, 0, 0.7698], ["F", "4i", 0.0664, 0, 0.6492]], "relaxed_in": "r²SCAN+rVV10", "before_relaxation": {"source": "a calculated one from the Alexandria database", "space_group": "C2/m", "cell": {"a": 16.107, "b": 4.453, "c": 10.824, "beta": 114.58}, "sites": [["Pb", "4i", 0.1053, 0, 0.4391], ["Pb", "4i", 0.3608, 0, 0.1812], ["Cl", "4i", 0.1573, 0, 0.9951], ["Cl", "4i", 0.2798, 0, 0.3853], ["Cl", "4i", 0.4486, 0, 0.7545], ["F", "4i", 0.0654, 0, 0.6425]]}}, "values": {"formation_energy_eV_per_atom": -1.678, "energy_above_hull_meV_per_atom": 100, "cohesive_energy_eV_per_atom": 3.52, "band_gap_eV": 3.42, "gap_is_direct": false, "least_direct_gap_eV": 3.52, "density_g_per_cm3": 5.56, "volume_Å3_per_atom": 26.84, "magnetic_order": "none", "formation_energy_with_spin_orbit_eV_per_atom": -1.568, "band_gap_with_spin_orbit_eV": 3.09, "least_direct_gap_with_spin_orbit_eV": 3.2, "dimensions_of_bonding": 3, "is_polar": false, "nearest_neighbours_Å": {"Pb–F": 2.48, "Pb–Cl": 2.83}, "neighbours": {"Pb1": "2 F at 2.48 and 2.58 Å (72° apart) and 5 Cl (2 at 2.88, 2 at 2.96 and 1 at 2.98 Å)", "Pb2": "2 F at 2.72 Å and 5 Cl at 2.83 to 3.02 Å", "Cl1": "3 Pb (2 at 2.83 and 1 at 3.02 Å)", "Cl2": "4 Pb (2 at 2.96, 1 at 2.97 and 1 at 2.98 Å)", "Cl3": "3 Pb (1 at 2.85 and 2 at 2.88 Å)", "F": "4 Pb (1 at 2.48, 1 at 2.58 and 2 at 2.72 Å)"}, "lowest_mixture_of_other_formulas": [{"formula": "PbCl2", "space_group": "Pnma", "share_of_atoms": 0.5, "formation_energy_eV_per_atom": -1.464, "structure_is_from": "the Materials Project"}, {"formula": "PbClF", "space_group": "P4/nmm", "share_of_atoms": 0.5, "formation_energy_eV_per_atom": -2.091, "structure_is_from": "the Materials Project"}], "energy_above_that_mixture_meV_per_atom": 100}, "notes_on_the_results": {"notes": ["Through its 5 Cl and 2 F, Pb1 shares edges with 9 Pb, and a corner with 1 Pb. Through its 5 Cl and 2 F, Pb2 shares edges with 8 Pb, and a corner with 1 Pb.", "No moments survive from a start with parallel spins.", "The band gap is indirect, from a point near k = (0, 0.25, 0) to the zone-boundary point k = (1, 0, −0.5). The least direct gap lies at the zone-boundary point k = (1, 0, −0.5). Here k is in the reciprocal axes of the conventional cell."], "on_the_method": {"known_error": "On compounds with a large volume per atom in our tests, it missed measured formation enthalpies by 0.06 eV per atom and volumes by 1.7% on average. Its competing phases and elements may have used any of our builds. Put on one zero, their energies agreed within 0.13 meV per atom in nine of ten, but about one magnetic run in fifty ended in another state."}}, "run_times": {"relaxation_and_ground_state": ["The learned potential PET-MAD, first guess at the structure, which DFT may not use (12 atoms): 11 s on 4 vCPUs (AMD EPYC).", "r²SCAN+rVV10 single point, 2 runs (12 atoms): 12 s (36 k-points, spin-polarised) and 12 s (24 k-points) on 4 vCPUs (Intel Xeon).", "r²SCAN+rVV10 relaxation, 2 runs (12 atoms): 6 s (135 k-points, 2 steps) and 12 s (36 k-points, 9 steps) on 16 vCPUs (Intel Xeon).", "r²SCAN+rVV10 single point with band energies, 2 runs (12 atoms, 36 k-points): 12 s (bands at 86 k-points) and 12 s (bands at 26 k-points) on 16 vCPUs (Intel Xeon).", "r²SCAN+rVV10 single point with band energies (12 atoms, 36 k-points, bands at 25 k-points): 15 s on 4 vCPUs (Intel Xeon).", "r²SCAN+rVV10+SOC single point with band energies, 2 runs (12 atoms, 24 k-points): 11 s (with a search for the band edges over many further k-points) and 13 s (bands at 12 k-points) on 16 vCPUs (Intel Xeon).", "Together these used 21 vCPU-minutes."]}}